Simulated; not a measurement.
{"formula": "Y6CoRh", "space_group": "Pmn2_1", "property": "magnetic ground state among collinear orders", "method": {"name": "r²SCAN", "program": "dft", "known_error": "On metals of V to Ni other than oxides and halides in our tests, it told rightly whether a magnet has a net moment or is an antiferromagnet in 82 of 96, made strong magnets' net moments 14% too large on average, and gave moments to 13 of 22 that have no magnetic order. Its competing phases and elements may have used any of our builds. Put on one zero, their energies agreed within 0.13 meV per atom in nine of ten, but about one magnetic run in fifty ended in another state."}, "notes": ["The moments are spins alone, and a site's is that within a sphere whose radius is about 0.4 of its atom's shortest bond.", "A label such as Y1 counts that element's sites, in the structure's order.", "The polarisation is averaged over about 0.1 eV.", "Moments that are too large can reverse the polarisation's sign, as they do in iron.", "The crystal's relaxation began in space group Pmc2_1 with 16 atoms in the primitive cell, and didn't keep that symmetry.", "r²SCAN puts the magnetic metals Cr, Fe and Co too low in energy beside many of their compounds, so one that has been made can seem unstable, most of all where that element is among its competing phases.", "In our tests r²SCAN made most magnetic metals' net moments too large, a few by over half. A weak moment can be several times too large, and even a large one may not be real."], "caution": "Some of these results are doubtful; see the notes after them.", "structure": {"cell": {"a": 19.136, "b": 6.346, "c": 7.067}, "sites": [["Y", "2a", 0, 0.1, 0], ["Y", "2a", 0, 0.8806, 0.4904], ["Y", "4b", 0.0892, 0.5604, 0.1261], ["Y", "4b", 0.0902, 0.419, 0.6254], ["Y", "4b", 0.157, 0.0651, 0.277], ["Y", "4b", 0.1567, 0.9161, 0.7823], ["Y", "4b", 0.2496, 0.3891, 0.9139], ["Co", "2a", 0, 0.2867, 0.3381], ["Co", "2a", 0, 0.6955, 0.8353], ["Rh", "4b", 0.2443, 0.1991, 0.5688]], "relaxed_in": "r²SCAN", "starting_structure": "a guess, made by putting other elements into another crystal's structure, and relaxing or resizing it with learned potentials"}, "values": {"magnetic_order": "ferrimagnetic", "kind_of_order_is_decided_in_this_method": true, "net_moment_μB_per_formula_unit": 0.54, "magnetisation_T": 0.029, "site_moments_μB": {"Y1": 0.05, "Y7": 0.03, "Y5": 0.05, "Co1": -0.84, "Co2": 1.02, "Rh": 0.04}, "spin_polarisation_at_fermi_level_percent": 11, "list_of_orders": [{"order": "the ground state's order (spins opposed in all of the Co–Co pairs at 4.38 Å, all at 5.14 Å and all at 9.56 Å)", "energy_meV_per_magnetic_atom": -7.4}, {"order": "parallel spins (0.6 μB on Co)", "energy_meV_per_magnetic_atom": 0}, {"order": "spins opposed in all of the Co–Co pairs at 4.38 Å, none at 5.14 Å and none at 9.56 Å", "energy_meV_per_magnetic_atom": 2.0}, {"order": "spins opposed in half of the Co–Co pairs at 4.38 Å, half at 5.14 Å and all at 9.56 Å (0.5 to 0.8 μB on Co)", "energy_meV_per_magnetic_atom": 2.6}]}, "ground_state": {"method": "r²SCAN", "program": "dft", "energy_above_hull_meV_per_atom": 17}, "notes_on_the_results": {"notes": ["By their coarse meshes of k-points, the list's energies can be several meV off.", "Spins are opposed in all of the Co1–Co2 pairs at 4.37 Å and in all at 4.40 Å.", "This is the lowest state found from 14 collinear starts. The list's distances and energies, per Co, are from rougher runs with fewer k-points, on the structure relaxed from parallel spins. With the two compared states relaxed and with the full k-points, this state lies 13.6 meV per Co below parallel spins. The list leaves out further states, from +3.2 up."]}}